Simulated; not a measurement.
{"formula": "Rb3Ca2SnCl9", "space_group": "P-3m1", "property": "Bader charges", "method": {"name": "r²SCAN+rVV10, with Bader's analysis of the density", "program": "our DFT code", "known_error": "In our tests on over 100 crystals, our DFT code's and VASP's mean charges of an element differed by 0.01 e in the median, and by about 0.3 e at most, in perchlorates, where our DFT code's match a calculation with all the electrons."}, "notes": ["A Bader charge is not an oxidation state: in a salt it's usually smaller, and in an alloy it also counts how the atoms share the space.", "Our own script averages the atoms' charges, and gives any maximum of the density on a bond between two like atoms of a non-metal or metalloid to those atoms.", "The values leave out spin–orbit coupling.", "The remaining notes are on the crystal's structure and ground state.", "The gap of a halide in r²SCAN+rVV10 is typically 25 to 35% too narrow, by our tests.", "With spin–orbit coupling a gap in r²SCAN+rVV10 is usually too narrow, so it needn't be nearer the real one than the gap without."], "values": {"mean_charges_e": {"Rb": 0.91, "Ca": 1.58, "Sn": 1.37, "Cl": -0.8}, "mean_basin_volumes_Å3": {"Rb": 32.6, "Ca": 12.4, "Sn": 20.5, "Cl": 36.2}}, "structure": {"cell": {"a": 7.632, "c": 9.359}, "sites": [["Rb", "1a", 0, 0, 0], ["Rb", "2d", "1/3", "2/3", 0.3364], ["Ca", "2d", "1/3", "2/3", 0.8397], ["Sn", "1b", 0, 0, 0.5], ["Cl", "3e", 0.5, 0, 0], ["Cl", "6i", 0.17, 0.83, 0.6717]], "relaxed_in": "r²SCAN+rVV10", "starting_structure": "a calculated one from the Alexandria database"}, "ground_state": {"method": "r²SCAN+rVV10", "program": "our DFT code", "energy_above_hull_meV_per_atom": 51, "magnetic_order": "none"}, "run_times": {"this_property": ["Our DFT code, r²SCAN+rVV10 single point with Bader charges (15 atoms, 100 k-points): 33 s on 4 vCPUs (Intel Xeon)."]}}